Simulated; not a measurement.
{"formula": "Cs3Ca2PaO6", "space_group": "C2/m", "property": "relaxed structure and formation energy", "method": {"name": "r²SCAN", "program": "dft", "known_error": "On compounds of Pa to Cm in our tests, with or without rVV10, it missed over 50 measured formation enthalpies by 0.07 to 0.08 eV per atom and 147 volumes by 2.2% on average. Its competing phases and elements may have used any of our builds. Put on one zero, their energies agreed within 0.13 meV per atom in nine of ten, but about one magnetic run in fifty ended in another state."}, "notes": ["A learned potential took the relaxation's first steps, and DFT finished it. No distortion of lower symmetry was looked for, except any that an order of spins or orbitals brings, so the crystal may be unstable against one.", "The values with spin–orbit coupling rest on a further run, with no atom moved. All the others leave it out. With Pa to Cm we haven't tested the coupling's effect on the formation energy against measurement, and it can differ much between functionals and between programs.", "The hull is built from a list of measured and predicted phases of these elements, in the same method. Most of those were relaxed by a learned potential and then loosely by DFT, which in a few left the potential's cell as it was.", "In our tests the cohesive energies of Th to Cm missed by up to 1 eV per atom.", "A label such as Cs1 counts that element's sites, in the structure's order.", "The formation energy is relative to bcc Cs, fcc Ca, tetragonal Pa and O₂ molecules.", "Our list of phases has no other structure of this formula, so none was compared.", "Few compounds of Pa have been made, so a missing competing phase is likelier than usual.", "Protactinium has no stable isotope, so this crystal is radioactive.", "Where empty 5f levels set the gap, that in r²SCAN can be far narrower than a hybrid functional's, and we haven't tested it against measurement.", "With spin–orbit coupling a gap in r²SCAN is usually too narrow, so it needn't be nearer the real one than the gap without."], "structure": {"cell": {"a": 6.203, "b": 10.747, "c": 7.138, "beta": 106.73}, "sites": [["Cs", "2a", 0, 0, 0], ["Cs", "4g", 0, 0.3297, 0], ["Ca", "4h", 0, 0.1666, 0.5], ["Pa", "2d", 0, 0.5, 0.5], ["O", "4i", 0.2512, 0, 0.6694], ["O", "8j", 0.2085, 0.3475, 0.6665]], "relaxed_in": "r²SCAN", "before_relaxation": {"source": "a calculated one from the Alexandria database", "space_group": "C2/m", "cell": {"a": 6.259, "b": 10.845, "c": 7.186, "beta": 106.75}, "sites": [["Cs", "2a", 0, 0, 0], ["Cs", "4g", 0, 0.3296, 0], ["Ca", "4h", 0, 0.1667, 0.5], ["Pa", "2d", 0, 0.5, 0.5], ["O", "4i", 0.2531, 0, 0.67], ["O", "8j", 0.2078, 0.3482, 0.6665]]}}, "values": {"formation_energy_eV_per_atom": -2.779, "energy_above_hull_meV_per_atom": 0, "cohesive_energy_eV_per_atom": 5.25, "band_gap_eV": 3.25, "gap_is_direct": false, "least_direct_gap_eV": 3.26, "density_g_per_cm3": 5.87, "volume_Å3_per_atom": 18.99, "magnetic_order": "none", "formation_energy_with_spin_orbit_eV_per_atom": -2.789, "band_gap_with_spin_orbit_eV": 2.99, "least_direct_gap_with_spin_orbit_eV": 3.0, "dimensions_of_bonding": 3, "is_polar": false, "nearest_neighbours_Å": {"Pa–O": 2.21, "Ca–O": 2.44, "Cs–O": 3.02}, "neighbours": {"Cs1": "6 O (4 at 3.02 and 2 at 3.18 Å)", "Cs2": "6 O (2 at 3.02, 2 at 3.03 and 2 at 3.18 Å)", "Ca": "6 O (2 at 2.44 and 4 at 2.45 Å) [CaO₆ octahedron, angles 75 to 100°]", "Pa": "6 O (4 at 2.21 and 2 at 2.22 Å) [PaO₆ octahedron, angles 84 to 96°]", "O1": "1 Pa at 2.22 Å, 2 Ca at 2.45 Å and 3 Cs (2 at 3.03 and 1 at 3.18 Å)", "O2": "1 Pa at 2.21 Å, 2 Ca at 2.44 and 2.45 Å and 3 Cs (2 at 3.02 and 1 at 3.18 Å)"}, "shortest_distances_of_other_pairs_Å": {"Cs–Cs": 3.54, "Ca–Ca": 3.58, "Ca–Pa": 3.58, "Cs–Ca": 3.98, "Cs–Pa": 4.0}, "lowest_mixture_of_other_formulas": [{"formula": "Cs5PaO5", "space_group": "C2/c", "share_of_atoms": 0.458, "formation_energy_eV_per_atom": -2.201, "structure_is_by_analogy": true}, {"formula": "CaO", "space_group": "Fm-3m", "share_of_atoms": 0.333, "formation_energy_eV_per_atom": -3.219, "structure_is_from": "the Materials Project"}, {"formula": "CsPaO3", "space_group": "Fd-3m", "share_of_atoms": 0.208, "formation_energy_eV_per_atom": -3.303, "structure_is_from": "our own calculations"}], "energy_above_that_mixture_meV_per_atom": -10}, "notes_on_the_results": {"notes": ["Through its 6 O, Ca shares edges with 3 Ca and 3 Pa. Through its 6 O, Pa shares edges with 6 Ca. That count leaves out Cs.", "The relaxed crystal is itself among the listed phases, one from Alexandria.", "No moments survive from a start with parallel spins.", "The band gap is indirect, from the zone-boundary point k = (0, 1, 0) to the zone-boundary point k = (0.5, 0.5, −0.5). The least direct gap lies at the zone-boundary point k = (0, 1, 0). Here k is in the reciprocal axes of the conventional cell."]}, "run_times": {"relaxation_and_ground_state": ["The learned potential PET-MAD, first guess at the structure, which DFT may not use (12 atoms): 14 s on 4 vCPUs (AMD EPYC).", "r²SCAN single point, 3 runs (12 atoms): from 13 s (30 k-points) to 22 s (180 k-points) on 4 vCPUs (Intel Xeon), summing to 54 s.", "r²SCAN relaxation (12 atoms, 45 k-points, 5 steps): 17 s on 4 vCPUs (Intel Xeon).", "r²SCAN single point with band energies (12 atoms, 45 k-points, bands at 97 k-points): 6 s on 16 vCPUs (AMD EPYC).", "r²SCAN single point with band energies (12 atoms, 45 k-points, bands at 13 k-points): 15 s on 4 vCPUs (Intel Xeon).", "r²SCAN+SOC single point with band energies, 2 runs (12 atoms, 30 k-points): 10 s (bands at 11 k-points) and 24 s (with a search for the band edges over many further k-points) on 16 vCPUs.", "Together these used 17 vCPU-minutes."]}}